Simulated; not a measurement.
{"material": "amorphous SiO₂/largely crystalline HfO₂ with an oxide layer of 75% Ac and 25% Mg", "family": "dipole layers between amorphous silica and largely crystalline hafnia", "design": {"dopant": "Mg", "codopant": "Ac", "share": 75}, "added_cations_1e14_per_cm2": {"Ac": 5.44, "Mg": 1.81}, "method": "Learned potentials made this structure. NEP89 quenched the two films, and PET-MAD relaxed them, and then, with every mass set to 25 u, melted the middle of the stack at 5000 K, held it at 3200 K for 4.5 ps, cooled it to 1400 K in 9 ps and then to 100 K, and relaxed it. r²SCAN at 500 eV (PAW, Γ point, dipole correction) then relaxed it for up to 12 steps, towards 0.12 eV/Å. Atoms tagged 0 stayed where the potentials put them, and those tagged 2 moved as one body. The undoped stacks' and crystalline oxides' values were calculated beforehand in the DFT code, with the same PAW files. A threshold shift is the vacuum step of a blank, which is the same stack with a layer of HfO₂, less this stack's.", "check_against_measurements": "This method missed its check: for six elements, differences between mean shifts were 0.32 V off, where 0.25 was allowed and predicting no change gives 0.44. That supports a large change's direction, and not its size. The other quantities are unchecked. No measured shift was compared for Ac.", "limits": "There is no silicon channel, gate metal or fixed charge, and the layer was put at the interface by hand. The potentials have no explicit long-range electrostatics. PET-MAD's energies favour large dipoles more than r²SCAN's do, so it probably exaggerates differences between layers. The slab's free faces can set its gap. The melt's height is fixed by an assumed volume for each oxide, which the added thickness mostly repeats.", "note": "This is one small glass. Its step scatters from glass to glass by 0.6 to 1.2 V, depending on the layer, so only the mean of many is a prediction. A state's shares are as the DFT code divides it among the atoms, and another division would give other shares.", "zero_of_the_shifts": "The blank only adds HfO₂ to HfO₂, which should shift nothing, yet its vacuum step lies 0.26 ± 0.05 V from that of the stack with no layer, for an unknown cause. So the zero of these shifts is unsure by about that much, and those from the blank were mostly more negative than the measured ones.", "threshold_shift_of_all_cells_V": {"mean": -0.437, "standard_error": 0.076, "cells": 127, "mean_from_the_stack_with_no_layer": -0.168}, "r2SCAN": {"vacuum_step_hafnia_less_silica_eV": -1.218, "slab_gap_eV": 3.351, "highest_filled_state_shares": {"O": 0.95, "Si": 0.0, "Hf": 0.02, "Ac": 0.03, "Mg": 0.0}, "lowest_empty_state_shares": {"O": 0.41, "Si": 0.0, "Hf": 0.59, "Ac": 0.0, "Mg": 0.0}, "threshold_shift_V": -0.164, "largest_force_left_eV_per_angstrom": 0.423, "dopants": {"Ac": {"effective_coordination_number": 5.68, "oxygen_bond_angstrom": 2.54, "share_of_its_oxygens_on_Si": 0.38, "share_of_its_oxygens_on_Hf": 0.62}, "Mg": {"effective_coordination_number": 4.67, "oxygen_bond_angstrom": 2.024, "share_of_its_oxygens_on_Si": 0.1, "share_of_its_oxygens_on_Hf": 0.9}}, "Si_O_Si_bridges": 44, "oxygens_on_one_Si": 8, "O_O_bonds": 0}, "structure_from_the_learned_potentials": {"cell_angstrom": [10.5, 10.5, 29.0], "elements": "O O O O O O O O Si O Si O O O Si O Si O O Si O Si O O Si Si Si O O O Si O O O Si O Si O O O Si O O O O O O O O Si Si Si Si O Si O O O O Si O O Si O Si O Si O O O Si Si Hf O O Hf Hf O O O O Hf O O O O O Hf O Hf O O O O Hf O O Hf O Hf O Hf O O O O O O Hf O O O O Hf Hf Hf O Hf O O Hf O O O Hf O Hf O O O Hf Hf O O Hf O Hf O O O Hf O Hf O O Ac O Ac O Ac O O O Mg O Mg Ac Ac O O Ac O O", "tags": "0010101011011011001010000001111001010101011010001010001011110011101010112121222212122121111211212112121222112222121121221121221221221121111212111111111111111111111", "positions_angstrom": [[5.346, 7.885, 5.401], [6.791, 5.822, 5.802], [7.498, 3.467, 11.793], [0.037, 2.566, 6.617], [7.241, 8.331, 12.065], [3.437, 4.273, 8.036], [8.99, 6.237, 11.712], [1.665, 0.792, 5.649], [7.498, 8.986, 10.565], [8.816, 1.155, 12.318], [1.586, 2.216, 6.411], [7.208, 5.076, 9.737], [2.535, 8.389, 11.826], [2.336, 8.826, 7.147], [7.5, 1.079, 9.345], [2.068, 3.674, 10.058], [7.77, 0.373, 6.25], [4.191, 5.452, 5.777], [6.472, 2.275, 9.61], [1.474, 7.513, 7.624], [5.128, 3.956, 10.972], [8.383, 5.905, 6.071], [7.542, 0.557, 7.845], [5.347, 9.317, 7.597], [9.937, 8.491, 5.861], [5.214, 8.133, 8.712], [2.143, 9.734, 5.786], [9.874, 3.735, 12.5], [8.312, 6.899, 14.058], [4.088, 8.262, 9.814], [9.654, 0.425, 11.019], [5.153, 6.782, 7.797], [8.458, 3.424, 7.936], [2.726, 3.772, 12.626], [2.932, 2.97, 8.851], [5.109, 1.444, 11.943], [5.375, 6.476, 6.2], [6.426, 8.433, 15.014], [8.534, 5.994, 7.696], [3.293, 6.012, 10.996], [9.028, 3.075, 6.438], [6.482, 5.877, 12.228], [9.759, 4.656, 9.848], [8.937, 9.77, 5.95], [0.992, 5.473, 11.677], [9.098, 7.178, 5.324], [3.725, 9.862, 5.345], [1.899, 6.135, 6.844], [9.089, 9.382, 10.682], [8.52, 4.809, 8.806], [7.97, 7.875, 15.327], [2.922, 4.879, 6.605], [5.168, 9.394, 5.969], [10.449, 7.977, 7.315], [8.582, 2.741, 12.744], [0.84, 8.941, 5.082], [6.707, 8.069, 9.49], [9.038, 1.334, 9.802], [0.685, 0.488, 11.309], [2.386, 4.66, 11.33], [6.382, 10.398, 5.536], [2.355, 1.893, 7.797], [2.783, 7.527, 10.495], [3.93, 2.009, 9.689], [6.574, 4.635, 11.152], [8.192, 1.866, 5.742], [5.198, 2.345, 10.632], [2.261, 3.598, 5.813], [1.724, 7.35, 9.242], [8.988, 4.465, 5.586], [9.997, 5.008, 11.411], [7.765, 6.847, 12.56], [3.955, 2.366, 23.493], [1.02, 4.023, 20.291], [2.666, 4.12, 23.863], [5.594, 7.163, 16.771], [1.29, 4.118, 22.393], [0.168, 9.369, 22.096], [7.947, 5.862, 21.902], [7.942, 9.364, 21.902], [6.125, 5.937, 18.431], [3.952, 9.366, 23.494], [8.977, 9.095, 15.613], [5.421, 5.868, 22.095], [5.106, 7.617, 23.914], [2.041, 6.394, 15.05], [2.694, 9.367, 21.91], [8.184, 2.58, 16.313], [5.24, 2.43, 17.778], [5.097, 3.808, 16.141], [9.194, 10.069, 18.547], [7.912, 7.615, 23.854], [9.174, 7.333, 19.528], [6.518, 7.565, 20.353], [1.289, 7.62, 22.395], [5.087, 5.755, 15.404], [2.661, 0.617, 23.865], [5.493, 9.297, 19.728], [3.879, 6.447, 17.918], [3.958, 5.866, 23.491], [0.915, 0.083, 20.167], [6.541, 4.118, 22.388], [6.384, 0.591, 20.254], [10.352, 7.619, 23.918], [5.108, 4.117, 23.916], [2.664, 7.62, 23.866], [3.946, 10.362, 19.104], [3.702, 4.157, 19.522], [9.2, 9.366, 23.486], [2.697, 5.87, 21.91], [0.17, 2.369, 22.097], [5.416, 9.369, 22.098], [0.275, 2.473, 18.406], [9.202, 2.368, 23.486], [9.746, 9.121, 20.116], [2.162, 3.521, 18.396], [5.104, 0.618, 23.918], [6.256, 2.445, 19.402], [7.91, 0.62, 23.851], [10.35, 0.618, 23.915], [2.262, 6.994, 16.916], [4.3, 9.911, 13.85], [7.913, 4.12, 23.864], [1.014, 7.8, 20.29], [6.533, 0.619, 22.386], [7.944, 2.376, 21.903], [2.385, 9.259, 19.639], [0.173, 5.87, 22.102], [10.355, 4.116, 23.917], [3.948, 7.897, 20.056], [1.287, 0.618, 22.393], [9.202, 5.866, 23.489], [1.312, 5.494, 17.976], [2.443, 1.589, 17.646], [6.536, 7.618, 22.385], [7.326, 0.804, 16.196], [7.708, 5.996, 19.662], [7.966, 2.605, 14.202], [3.864, 8.218, 16.105], [2.696, 2.365, 21.911], [4.538, 5.897, 19.759], [5.418, 2.369, 22.097], [9.772, 2.884, 19.94], [8.074, 2.388, 18.664], [5.055, 2.223, 15.003], [0.483, 0.55, 16.808], [6.428, 4.287, 20.294], [6.489, 0.4, 13.789], [7.688, 7.092, 16.712], [4.123, 0.402, 16.497], [9.185, 4.691, 19.555], [6.068, 9.049, 17.87], [1.996, 1.192, 14.788], [0.329, 5.921, 19.681], [7.037, 4.091, 16.498], [7.837, 9.688, 17.194], [2.728, 0.642, 12.536], [3.926, 7.466, 13.786], [3.06, 3.936, 16.561], [6.838, 10.449, 10.366], [1.505, 3.789, 14.738], [1.705, 8.826, 17.758], [10.12, 2.66, 15.855]]}, "structure_after_r2SCAN": {"cell_angstrom": [10.5, 10.5, 29.0], "elements": "O O O O O O O O Si O Si O O O Si O Si O O Si O Si O O Si Si Si O O O Si O O O Si O Si O O O Si O O O O O O O O Si Si Si Si O Si O O O O Si O O Si O Si O Si O O O Si Si Hf O O Hf Hf O O O O Hf O O O O O Hf O Hf O O O O Hf O O Hf O Hf O Hf O O O O O O Hf O O O O Hf Hf Hf O Hf O O Hf O O O Hf O Hf O O O Hf Hf O O Hf O Hf O O O Hf O Hf O O Ac O Ac O Ac O O O Mg O Mg Ac Ac O O Ac O O", "tags": "0010101011011011001010000001111001010101011010001010001011110011101010112121222212122121111211212112121222112222121121221121221221221121111212111111111111111111111", "positions_angstrom": [[5.346, 7.885, 5.401], [6.791, 5.822, 5.802], [7.469, 3.484, 11.624], [0.037, 2.566, 6.617], [7.272, 8.342, 12.099], [3.437, 4.273, 8.036], [8.944, 6.245, 11.775], [1.665, 0.792, 5.649], [7.502, 8.997, 10.586], [8.773, 1.153, 12.284], [1.586, 2.216, 6.411], [7.176, 5.12, 9.67], [2.348, 8.409, 11.688], [2.336, 8.826, 7.147], [7.465, 1.083, 9.34], [2.01, 3.7, 10.0], [7.77, 0.373, 6.25], [4.191, 5.452, 5.777], [6.405, 2.266, 9.502], [1.474, 7.513, 7.624], [5.078, 3.986, 10.864], [8.383, 5.905, 6.071], [7.542, 0.557, 7.845], [5.347, 9.317, 7.597], [9.937, 8.491, 5.861], [5.214, 8.133, 8.712], [2.143, 9.734, 5.786], [9.741, 3.727, 12.515], [8.111, 6.727, 14.148], [4.044, 8.222, 9.767], [9.637, 0.464, 10.986], [5.153, 6.782, 7.797], [8.458, 3.424, 7.936], [2.651, 3.754, 12.581], [2.932, 2.97, 8.851], [5.17, 1.49, 11.894], [5.375, 6.476, 6.2], [6.138, 8.169, 14.987], [8.534, 5.994, 7.696], [3.201, 6.014, 10.977], [9.028, 3.075, 6.438], [6.407, 5.893, 12.151], [9.731, 4.674, 9.866], [8.937, 9.77, 5.95], [0.916, 5.428, 11.718], [9.098, 7.178, 5.324], [3.725, 9.862, 5.345], [1.899, 6.135, 6.844], [9.086, 9.409, 10.652], [8.52, 4.809, 8.806], [7.654, 7.668, 15.421], [2.922, 4.879, 6.605], [5.168, 9.394, 5.969], [10.449, 7.977, 7.315], [8.426, 2.721, 12.678], [0.84, 8.941, 5.082], [6.683, 8.084, 9.521], [8.993, 1.374, 9.784], [0.666, 0.595, 11.235], [2.318, 4.651, 11.297], [6.382, 10.398, 5.536], [2.355, 1.893, 7.797], [2.712, 7.522, 10.435], [3.875, 1.993, 9.713], [6.518, 4.669, 11.07], [8.192, 1.866, 5.742], [5.187, 2.366, 10.581], [2.261, 3.598, 5.813], [1.661, 7.295, 9.211], [8.988, 4.465, 5.586], [9.91, 5.001, 11.436], [7.682, 6.819, 12.602], [3.63, 2.353, 23.179], [0.59, 4.046, 19.996], [2.341, 4.106, 23.549], [5.07, 7.127, 16.587], [0.964, 4.105, 22.079], [-0.158, 9.356, 21.782], [7.622, 5.848, 21.588], [7.616, 9.35, 21.588], [5.51, 5.731, 18.064], [3.626, 9.353, 23.18], [8.601, 8.933, 15.688], [5.095, 5.854, 21.781], [4.78, 7.603, 23.6], [1.601, 6.472, 14.825], [2.368, 9.354, 21.596], [7.895, 2.653, 16.183], [4.865, 2.45, 17.509], [4.72, 3.772, 15.884], [8.78, 10.235, 18.447], [7.586, 7.602, 23.54], [8.812, 7.402, 19.183], [6.155, 7.458, 19.988], [0.963, 7.606, 22.081], [4.623, 5.751, 15.213], [2.335, 0.604, 23.551], [5.138, 9.27, 19.472], [3.33, 6.549, 17.805], [3.632, 5.853, 23.177], [0.622, 0.09, 19.922], [6.215, 4.105, 22.074], [6.015, 0.59, 19.97], [10.027, 7.606, 23.604], [4.782, 4.104, 23.602], [2.338, 7.606, 23.552], [3.611, 10.335, 18.831], [3.302, 4.118, 19.302], [8.875, 9.353, 23.172], [2.372, 5.857, 21.596], [-0.156, 2.356, 21.783], [5.091, 9.356, 21.784], [-0.232, 2.507, 18.106], [8.877, 2.354, 23.172], [9.406, 9.132, 19.845], [1.748, 3.502, 18.148], [4.778, 0.605, 23.604], [5.767, 2.484, 19.181], [7.585, 0.606, 23.537], [10.025, 0.604, 23.601], [1.773, 7.047, 16.704], [4.187, 9.898, 13.722], [7.588, 4.107, 23.55], [0.684, 7.768, 20.0], [6.208, 0.605, 22.072], [7.618, 2.362, 21.589], [2.045, 9.254, 19.36], [-0.153, 5.856, 21.788], [10.029, 4.103, 23.603], [3.617, 7.919, 19.879], [0.961, 0.605, 22.079], [8.876, 5.852, 23.175], [0.822, 5.499, 17.628], [2.026, 1.615, 17.544], [6.211, 7.605, 22.071], [7.114, 0.84, 16.028], [7.315, 6.069, 18.936], [7.645, 2.575, 14.045], [3.437, 8.225, 15.93], [2.37, 2.351, 21.597], [4.132, 5.861, 19.569], [5.092, 2.356, 21.783], [9.299, 2.942, 19.636], [7.584, 2.484, 18.432], [4.623, 2.216, 14.74], [0.111, 0.565, 16.514], [6.063, 4.332, 19.988], [6.388, 0.291, 13.693], [7.352, 6.867, 16.822], [3.713, 0.4, 16.244], [8.76, 4.753, 19.156], [5.728, 9.001, 17.63], [1.738, 0.959, 14.737], [-0.101, 5.937, 19.371], [6.684, 4.109, 16.127], [7.47, 9.784, 17.099], [2.693, 0.89, 12.523], [3.604, 7.504, 13.602], [2.694, 3.95, 16.369], [6.825, 10.455, 10.376], [1.1, 4.058, 14.572], [1.246, 8.87, 17.524], [9.793, 2.779, 15.573]]}, "run_times": ["melt and quench of 2 cells with the learned potential PET-MAD, 64 runs (163 atoms): 2,132 to 4,833 s each on 4 vCPUs (AMD EPYC, Intel Xeon).", "r²SCAN relaxation, 127 runs (163 atoms): 269 to 2,180 s each on 16 vCPUs (AMD EPYC, Intel Xeon).", "HSE06 single point, 4 runs (163 atoms): 701 to 1,604 s each on 16 vCPUs (AMD EPYC, Intel Xeon)."]}